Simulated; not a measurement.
{"formula": "YAlH6", "space_group": "R-3m", "property": "electric field gradients and quadrupole couplings", "method": {"name": "r²SCAN", "program": "dft", "known_error": "In our tests on 74 crystals, 83 quadrupole couplings of various elements lay typically 10% from the measured ones, and within 25% four times in five, though small ones can be far off."}, "notes": ["The gradients are for atoms at rest. Vzz is the tensor's principal value of largest size. A coupling is the size of eQVzz/h, for the isotope's tabulated quadrupole moment Q (Stone, IAEA, INDC(NDS)-0833, 2021).", "Our tests had no ²H.", "The remaining notes are on the crystal's structure and ground state.", "The gap in r²SCAN is typically 20 to 30% too narrow, by our tests."], "structure": {"cell": {"a": 6.248, "c": 5.988}, "sites": [["Y", "3a", 0, 0, 0], ["Al", "3b", 0, 0, 0.5], ["H", "18h", 0.1215, 0.8785, 0.6819]], "relaxed_in": "r²SCAN", "starting_structure": "a guess, made by putting other elements into another crystal's structure, and relaxing or resizing it with learned potentials"}, "values": {"sites": {"Y": {"Vzz_1e21_V_per_m2": -0.7, "asymmetry": 0.0}, "Al": {"Vzz_1e21_V_per_m2": -1.8, "asymmetry": 0.0, "Vzz_axis": "along c", "isotope": "27Al", "quadrupole_coupling_size_MHz": 6.4, "highest_NQR_line_MHz": 1.92}, "H": {"Vzz_1e21_V_per_m2": 0.72, "asymmetry": 0.73, "isotope": "2H", "quadrupole_coupling_size_MHz": 0.05, "highest_NQR_line_MHz": 0.046}}}, "ground_state": {"method": "r²SCAN", "program": "dft", "energy_above_hull_meV_per_atom": 36, "magnetic_order": "none"}, "notes_on_the_results": {"notes": ["By Löwdin's projections, Al's p orbital along the axis of Vzz holds 0.70 electrons, and the two across it 0.60 each on average. These counts move charge from anions to cations, so they compare only between sites with like neighbours, and to about 0.03 electron. In our tests an imbalance of under 0.2 electron followed the gradient poorly."]}, "run_times": {"this_property": ["r²SCAN single point with electric field gradients (8 atoms, 540 k-points): 6 s on 4 vCPUs (Intel Xeon).", "r²SCAN single point (8 atoms, 540 k-points): 3 s on 4 vCPUs (Intel Xeon).", "Together these used 36 vCPU-seconds."]}}